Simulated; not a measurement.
{"formula": "Pt2SbS6", "space_group": "C2/m", "property": "electric field gradients and quadrupole couplings", "method": {"name": "r²SCAN+rVV10", "program": "dft", "known_error": "In our tests on 74 crystals, 83 quadrupole couplings of various elements lay typically 10% from the measured ones, and within 25% four times in five, though small ones can be far off."}, "notes": ["The gradients are for atoms at rest. Vzz is the tensor's principal value of largest size. A coupling is the size of eQVzz/h, for the isotope's tabulated quadrupole moment Q (Stone, IAEA, INDC(NDS)-0833, 2021). A site's number counts its element's sites in the structure's order.", "Spin–orbit coupling is left out, which can move the gradients at and beside Pt and Sb. In our tests it moved some heavy elements' by next to nothing, and Bi's in Bi₂Se₃ by over half."], "caution": "Some of these results are doubtful; see the notes after them.", "values": {"sites": {"Pt": {"Vzz_1e21_V_per_m2": null}, "Sb": {"Vzz_1e21_V_per_m2": 8.04, "asymmetry": 0.19, "Vzz_axis": "at 61° to its shortest bond (to S)", "isotope": "121Sb", "quadrupole_coupling_size_MHz": 106, "highest_NQR_line_MHz": 31.4}, "S1": {"Vzz_1e21_V_per_m2": -5.83, "asymmetry": 0.6, "isotope": "33S", "quadrupole_coupling_size_MHz": 9.79, "highest_NQR_line_MHz": 5.18}, "S2": {"Vzz_1e21_V_per_m2": -6.18, "asymmetry": 0.03, "isotope": "33S", "quadrupole_coupling_size_MHz": 10.4, "highest_NQR_line_MHz": 5.19}, "S3": {"Vzz_1e21_V_per_m2": 6.7, "asymmetry": 0.52, "isotope": "33S", "quadrupole_coupling_size_MHz": 11.2, "highest_NQR_line_MHz": 5.87}}}, "structure": {"cell": {"a": 11.386, "b": 3.563, "c": 10.064, "beta": 113.82}, "sites": [["Pt", "4i", 0.3299, 0, 0.6618], ["Sb", "2a", 0, 0, 0], ["S", "4i", 0.0153, 0, 0.2683], ["S", "4i", 0.3225, 0, 0.4224], ["S", "4i", 0.3174, 0, 0.8939]], "relaxed_in": "r²SCAN+rVV10", "starting_structure": "a calculated one from the Alexandria database"}, "ground_state": {"method": "r²SCAN+rVV10", "program": "dft", "energy_above_hull_meV_per_atom": 50, "magnetic_order": "none"}, "notes_on_the_results": {"notes": ["In 10²¹ V/m², Vzz comes out as +6.0 (asymmetry 0.49) at Pt. That isn't given as a value, since it's what is left of large parts that cancel, on which our codes have disagreed.", "By Löwdin's projections, Sb's p orbital along the axis of Vzz holds 0.75 electrons, and the two across it 0.81 each on average. These counts move charge from anions to cations, so they compare only between sites with like neighbours, and to about 0.03 electron. In our tests an imbalance of under 0.2 electron followed the gradient poorly.", "At S1, S2 and S3, a coarser mesh of k-points may change the gradient by up to a quarter, or by 0.04 × 10²¹ V/m² where it is small."]}, "run_times": {"this_property": ["r²SCAN+rVV10 single point with electric field gradients, 2 runs (9 atoms): 16 s (972 k-points) and 31 s (2,304 k-points) on 16 vCPUs (AMD EPYC).", "r²SCAN+rVV10 single point (9 atoms, 540 k-points): 10 s on 16 vCPUs (AMD EPYC).", "Together these used 15 vCPU-minutes."]}}